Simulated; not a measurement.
{"formula": "Y2MoCoSi2C", "space_group": "Cm", "property": "magnetic ground state among collinear orders", "method": {"name": "r²SCAN", "program": "dft", "known_error": "On metals of V to Ni other than oxides and halides in our tests, it told rightly whether a magnet has a net moment or is an antiferromagnet in 82 of 96, made strong magnets' net moments 14% too large on average, and gave moments to 13 of 22 that have no magnetic order. Its competing phases and elements may have used any of our builds. Put on one zero, their energies agreed within 0.13 meV per atom in nine of ten, but about one magnetic run in fifty ended in another state."}, "notes": ["r²SCAN puts the magnetic metals Cr, Fe and Co too low in energy beside many of their compounds, so one that has been made can seem unstable, most of all where that element is among its competing phases."], "values": {"magnetic_order": "none", "kind_of_order_is_decided_in_this_method": true, "net_moment_μB_per_formula_unit": 0.0}, "structure": {"cell": {"a": 10.901, "b": 3.885, "c": 6.957, "beta": 128.23}, "sites": [["Y", "2a", 0, 0, 0], ["Y", "2a", 0.1341, 0, 0.5953], ["Mo", "2a", 0.3693, 0, 0.2102], ["Co", "2a", 0.7706, 0, 0.3874], ["Si", "2a", 0.4049, 0, 0.596], ["Si", "2a", 0.7017, 0, 0.9848], ["C", "2a", 0.5762, 0, 0.3048]], "relaxed_in": "r²SCAN", "starting_structure": "a calculated one from the Open Quantum Materials Database"}, "ground_state": {"method": "r²SCAN", "program": "dft", "energy_above_hull_meV_per_atom": 52}, "notes_on_the_results": {"notes": ["No lower state came from starting with parallel or opposed spins."]}}